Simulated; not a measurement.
{"formula": "SnS", "space_group": "Cmc2_1", "property": "surface energy and band edges", "of": {"face": "(1 3 0)", "termination": "S, with Sn at 1.10 Å beneath it as cut"}, "method": {"name": "r²SCAN+rVV10 on a slab, with HSE06 for the band edges that are marked so", "program": "dft", "known_error": "In our tests on ten faces, ionisation energies were on average 0.4 eV off in HSE06 and 0.8 in r²SCAN, and up to 1.1 and 1.7 too low (MgO), and seven faces' affinities 0.3 and 0.4 eV off on average, and up to 0.9 and 1.2; the surface energy is untested."}, "notes": ["Layers, chains or molecules can stay where the learned potential left them, with forces under the limit, so the outer atoms' moves are unsure.", "The cut isn't flat, but goes round some atoms.", "The cut breaks 5.6 Sn–S (2.66 Å) bonds per nm², besides 5.6 Sn–S (3.30 Å) contacts, for the two new faces together.", "The slab is bare and stoichiometric. A learned potential (PET-OMat) chose its cut and starting positions, from which r²SCAN+rVV10 relaxed it, with its middle held. A reconstruction may have been missed.", "The values leave out spin–orbit coupling.", "The remaining notes are on the crystal's structure and ground state.", "A real form can lie above another if it is made at high pressure or temperature. DFT can also misrank two forms, as r²SCAN puts rutile above anatase, and hcp Co above bcc."], "caution": "The crystal's structure or ground state is in some doubt; see the notes after the results.", "structure": {"cell": {"a": 3.977, "b": 11.472, "c": 4.328}, "sites": [["Sn", "4a", 0, 0.1212, 0], ["S", "4a", 0, 0.3451, 0.103]], "relaxed_in": "r²SCAN+rVV10", "starting_structure": "a calculated one from the Alexandria database", "slab": {"atoms": 32, "thickness_A": 22.1, "surface_cell": {"a": 4.33, "b": 8.28, "gamma": 90.0}}}, "values": {"surface_energy_J_per_m2": 0.53, "ionisation_energy_eV": 5.36, "electron_affinity_eV": 4.27, "ionisation_energy_hse06_eV": 5.48, "electron_affinity_hse06_eV": 4.08, "gap_at_face_eV": 1.09, "tensile_surface_stress_averaged_over_directions_N_per_m": 0.5, "outer_atoms_move_out_from_slab_middle_A": {"S": -0.04}}, "measured": ["Measured on SnS (Pnma): electron affinity 3.65 eV (single crystal, 300 K, XPS and IPES).", "Measured on SnS (Pnma): ionisation energy 4.71 eV (single crystal, 300 K, XPS)."], "ground_state": {"method": "r²SCAN+rVV10", "program": "dft", "energy_above_hull_meV_per_atom": 7, "magnetic_order": "none"}, "notes_on_the_results": {"notes": ["The remaining notes are on the crystal's structure and ground state.", "The crystal lies 7 meV per atom above another structure of this formula, a measured one (COD 8104281) in space group Pnma.", "At its size, the gap in r²SCAN+rVV10 is typically 20 to 40% too narrow, by our tests, and can be under half the real one."]}, "run_times": {"this_property": ["The learned potential PET-OMat, first guess at the structure, which DFT may not use (4 atoms): 8 s on 4 vCPUs (AMD EPYC).", "The learned potential PET-OMat, screening and relaxations of candidate slabs, 3 runs (at most 128 atoms): from 50 s (1 face) to 1.7 min (12 faces) on 16 vCPUs (AMD EPYC), summing to 3.3 min.", "r²SCAN+rVV10 relaxation in a fixed cell (12 atoms, 20 k-points, cell with vacuum, 4 steps): 20 s on 4 vCPUs (AMD EPYC).", "r²SCAN+rVV10 relaxation in a fixed cell, 7 runs (cell with vacuum): from 10 s (16 atoms, 20 k-points, 4 steps) to 34 s (40 atoms, 8 k-points, 5 steps) on 16 vCPUs (AMD EPYC), summing to 2.9 min.", "r²SCAN+rVV10 single point, 9 runs: from 5 s (4 atoms, 135 k-points) to 28 s (28 atoms, 6 k-points, cell with vacuum) on 4 vCPUs (AMD EPYC), summing to 2.2 min.", "r²SCAN+rVV10 single point, 6 runs (cell with vacuum): from 12 s (24 atoms, 15 k-points) to 22 s (32 atoms, 15 k-points) on 16 vCPUs (AMD EPYC), summing to 98 s.", "r²SCAN+rVV10 single point with band energies, 4 runs (cell with vacuum): from 16 s (16 atoms, 30 k-points, bands at 39 k-points) to 45 s (40 atoms, 10 k-points, bands at 21 k-points) on 16 vCPUs (AMD EPYC), summing to 2.4 min.", "r²SCAN+rVV10 single point with band energies, 2 runs (4 atoms, bands at 1 k-point): 5 s (72 k-points) and 7 s (300 k-points) on 4 vCPUs (AMD EPYC).", "HSE06 single point with band energies (4 atoms, 300 k-points, bands at 9 k-points): 24 s on 16 vCPUs (AMD EPYC).", "HSE06 single point, 4 runs (cell with vacuum): from 15 s (12 atoms, 12 k-points) to 70 s (28 atoms, 6 k-points) on 16 vCPUs (AMD EPYC), summing to 3.1 min.", "Together these used 3.9 vCPU-hours.", "These runs were for 4 cuts of its faces together."]}}